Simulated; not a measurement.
{"formula": "CaFe2SnO6", "space_group": "R3", "property": "magnetocrystalline anisotropy and orbital moments", "method": {"name": "r²SCAN with spin–orbit coupling, in the projected form, by second variation, without the spins' canting", "program": "dft", "known_error": "On insulators with first-row d³ or high-spin d⁵ ions in our tests, it missed the measured anisotropy by up to 0.35 meV per magnetic atom. On eight of those in the DFT code, second variation missed by up to 0.13 meV, which was half of that crystal's measured value, and gave the wrong sign for one with a tiny anisotropy. r²SCAN has no unique form for spins that can tilt. On 60 random magnets with small cells, in the DFT code but with older PAW data and coarser k-meshes, the spin–orbit part in its multicollinear form, which we trust less, differed from the projected form's by a median of 21%, and had the other sign for 6."}, "notes": ["The anisotropy is for 0 K, and includes the dipolar energy. We haven't tested the orbital moments against measurements.", "The remaining notes are on the crystal's structure and ground state.", "In our tests on oxides, the gap in r²SCAN with a U missed measured ones by 0.5 eV on average, and was about as often too wide as too narrow.", "r²SCAN+U can choose the wrong magnetic order, or give one to a crystal that really has none."], "caution": "Some of these results are doubtful; see the notes after them.", "values": {"anisotropy_constant_MJ_per_m3": -0.038, "anisotropy_energy_meV_per_magnetic_atom": -0.014, "easy_plane_at_right_angles_to": "c", "direction_is_clear_of_the_known_error": false, "orbital_moments_μB": {"spins along c": {"Fe1": 0.017, "Fe2": 0.016}, "spins along a": {"Fe1": 0.016, "Fe2": 0.018}}}, "structure": {"cell": {"a": 5.319, "c": 14.091}, "sites": [["Ca", "3a", 0, 0, 0], ["Fe", "3a", 0, 0, 0.2222], ["Fe", "3a", 0, 0, 0.7252], ["Sn", "3a", 0, 0, 0.5162], ["O", "9b", 0.0268, 0.3425, 0.7918], ["O", "9b", 0.0843, 0.7288, 0.2868]], "relaxed_in": "r²SCAN+U (U = 2.5 eV on Fe)", "starting_structure": "a calculated one from the Alexandria database"}, "ground_state": {"method": "r²SCAN+U", "program": "dft", "energy_above_hull_meV_per_atom": 44, "magnetic_order": "ferrimagnetic"}, "notes_on_the_results": {"notes": ["In the calculated order, spins are opposed in all of the Fe1–Fe2 pairs at 3.84 Å and in all at 3.89 Å. An element's sites are numbered as they come in the structure. The real crystal's pattern can be another.", "Spin–orbit coupling is added to the collinear state by second variation. In r²SCAN the spin moments within atomic spheres are Fe1 3.76, Fe2 −3.82, O1 −0.06, O2 0.07 μB. This calculation leaves out the U, so its moments and gap differ from the ground state's. Without spin–orbit coupling, and on a rough k-mesh, the gap is about 1.7 eV.", "The spins come out lying in the plane at right angles to c. Along c they cost 0.0138 meV per magnetic atom more, so K = −0.0385 MJ/m³. K is less than semilocal functionals usually miss by in an insulator, so which direction is easier isn't settled.", "In meV per magnetic atom, the energy along a less that along c is made of +0.0003 from spin–orbit coupling in second variation and −0.0141 from the dipolar fields between the atoms (without a sample's shape). Half the change in each element's spin–orbit energy is Ca −0.0012, Fe +0.0013, Sn −0.0085, O +0.0080. That splits what two elements cause together equally between them, and would add up to the first part if second order were exact.", "Orbital moments are means over a site's atoms, projected on orthogonalised (Löwdin) atomic orbitals, in second variation, and positive where parallel to the atom's spin.", "The elements' parts nearly cancel, so second variation may be far off a self-consistent result.", "The dipolar part is summed over the spin density of the run without spin–orbit coupling. It leaves out each atom's field on itself, taking an atom to be all the points that lie nearest to it. With touching spheres as the atoms, it would be −0.0109 meV per magnetic atom, in place of −0.0141.", "In its projected form, r²SCAN sees the spin density only along the direction that is being tested, so a tilt of the spins away from that direction has no exchange field. Symmetry lets the spins cant when they lie along some of these directions. The projected form leaves out the energy of that canting, which can exceed the whole anisotropy, and reverse its sign. Second variation in the multicollinear form, which includes canting but can also give an ion a false anisotropy, above all one of spin ½, would make the whole energy along a less that along c −0.046 meV per magnetic atom, in place of −0.014.", "By the DFT code's own check, second variation's spin–orbit part may be off even in sign, through terms of higher order in the coupling or too coarse a k-mesh.", "The finest k-mesh has 784 points, with a smearing of 0.05 eV. The directions are compared by their free energies at that smearing. The PAW data and the cutoff, of 594 eV, are the defaults of the DFT code.", "The remaining notes are on the crystal's structure and ground state.", "The crystal's relaxation began in space group P1 with 10 atoms in the primitive cell, and ended within 0.03 Å of the higher symmetry of space group R3.", "Its opposed Fe moments are equal, as in an antiferromagnet, and it counts as ferrimagnetic only because no symmetry relates their sites."]}, "run_times": {"this_property": ["r²SCAN single point (10 atoms, 98 k-points, spin-polarised): 15 s on 4 vCPUs (Intel Xeon).", "NumPy and SciPy, dipolar sum over the spin density: 7 s on 4 vCPUs (Intel Xeon).", "r²SCAN single point with force-theorem magnetic anisotropy, continued from the converged state, 3 runs (10 atoms, 98 k-points, spin-polarised): from 35 s to 2.2 min (784-point k-mesh for the non-self-consistent bands) on 4 vCPUs (Intel Xeon), summing to 4.8 min.", "Together these used 21 vCPU-minutes."]}}